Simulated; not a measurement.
{"formula": "SrHgSn", "space_group": "P6_3mc", "property": "surface energy and work function", "of": {"face": "(0 0 0 1)", "terminations": ["half a plane of Sr, with Hg at 1.71 Å beneath it as cut", "half a plane of Sr, with Sn at 1.82 Å beneath it as cut"]}, "method": {"name": "r²SCAN on a slab", "program": "dft", "known_error": "In our r²SCAN tests, work functions were 0.2 eV too low on average and up to 0.7 (37 faces of 16 crystals), and five elements' mean surface energies within 21% of measurement; compounds' are untested."}, "notes": ["The surface stress is rough: in our test on one face of a metal, it went from 0.8 to 1.9 N/m with the mesh and the thickness.", "The cut leaves half of one plane on each side, and a face that ends in a whole plane can have very different values.", "The cut breaks 14.2 Sr–Hg (3.32 to 3.77 Å), 14.2 Sr–Sn (3.38 to 3.70 Å) and 4.7 Hg–Sn (3.52 Å) bonds per nm², for the two new faces together.", "The slab's two sides differ, so its energy and stress are their means, and any pair of numbers is in the order of the terminations.", "The slab is bare and stoichiometric. A learned potential (PET-OMat) chose its cut and starting positions, from which r²SCAN relaxed it, with its middle held. A reconstruction may have been missed, and no other thickness was tried.", "The values leave out spin–orbit coupling."], "caution": "The crystal's structure or ground state is in some doubt; see the notes after the results.", "structure": {"cell": {"a": 4.932, "c": 8.345}, "sites": [["Sr", "2a", 0, 0, 0], ["Hg", "2b", "1/3", "2/3", 0.2046], ["Sn", "2b", "1/3", "2/3", 0.7825]], "relaxed_in": "r²SCAN", "starting_structure": "a calculated one from the Materials Project", "slab": {"atoms": 24, "thickness_A": 16.7, "surface_cell": {"a": 4.93, "b": 8.54, "gamma": 90.0}}}, "values": {"mean_surface_energy_J_per_m2": 0.75, "work_function_eV": [1.86, 2.39], "mean_tensile_surface_stress_averaged_over_directions_N_per_m": 0.6, "outer_atoms_move_out_from_slab_middle_A": [{"Sr": -0.18}, {"Sr": -0.04}]}, "ground_state": {"method": "r²SCAN", "program": "dft", "energy_above_hull_meV_per_atom": 0, "magnetic_order": "none"}, "notes_on_the_results": {"notes": ["Another cut of this face gives 0.71 J/m², as the mean of its two sides.", "The remaining notes are on the crystal's structure and ground state.", "Learned potentials relaxed some other structures of this formula and put them higher, and DFT didn't calculate them, so one may still be lower."]}, "run_times": {"this_property": ["The learned potential PET-OMat, first guess at the structure, which DFT may not use (6 atoms): 10 s on 4 vCPUs (AMD EPYC).", "The learned potential PET-OMat, screening and relaxations of candidate slabs, 3 runs (at most 112 atoms): from 29 s (1 face) to 5.0 min (12 faces) on 16 vCPUs (AMD EPYC), summing to 6.4 min.", "r²SCAN relaxation in a fixed cell, 6 runs (cell with vacuum): from 17 s (12 atoms, 64 k-points, 6 steps) to 6.8 min (60 atoms, 16 k-points, 9 steps) on 16 vCPUs (AMD EPYC), summing to 13 min.", "r²SCAN single point, 7 runs: from 22 s (12 atoms, 616 k-points) to 4.2 min (60 atoms, 30 k-points, cell with vacuum) on 16 vCPUs (AMD EPYC), summing to 10 min.", "r²SCAN single point, 4 runs: from 21 s (6 atoms, 968 k-points) to 1.7 min (6 atoms, 1,210 k-points) on 4 vCPUs (AMD EPYC), summing to 4.0 min.", "Together these used 8.0 vCPU-hours.", "These runs were for 6 cuts of its faces together."]}}